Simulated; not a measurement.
{"material": "amorphous Si₈₅N₁₅ at 2.255 g/cm³", "nominal_atomic_percent": {"N": 15.0, "Si": 85.0}, "how_its_cells_were_made": "Learned potentials (NEPs) cooled 6 melts of about 100 atoms (starting temperature 2600 to 3200 K) at 4.5 to 85 K/ps, at the stated density. Of several coolings of each, the amorphous one of lowest energy was annealed by the learned potential PET-MAD. The amorphous ones were 6 from NEP89. VASP, in r²SCAN+rVV10 without spin, then relaxed each glass's atoms at 0 K. Springs hindered gas molecules from forming while it was hot. The density is an input. So fast a quench leaves far more dangling bonds than a real film has, and the composition may really crystallise or unmix.", "cell": "Number 6 of 6. One cell's values scatter about the glass's.", "atoms_in_the_cell": {"N": 14, "Si": 83}, "structure": {"method": "A learned potential's quench, last relaxed in r²SCAN+rVV10 by our DFT code.", "cubic_cell_side_angstrom": 12.3, "positions_angstrom": {"N": [[0.27, 4.1, 9.04], [2.38, 9.25, 12.19], [6.46, 6.91, 4.7], [12.06, 7.84, 11.75], [1.59, 0.61, 8.83], [7.23, 11.45, 1.55], [9.65, 6.24, 6.83], [11.86, 1.84, 7.2], [11.61, 7.86, 5.44], [7.42, 9.17, 3.45], [9.23, 7.31, 4.18], [11.18, 5.2, 4.63], [11.88, 11.6, 10.57], [3.18, 4.82, 2.46]], "Si": [[3.91, 5.08, 6.95], [7.75, 2.81, 1.74], [2.68, 9.85, 10.5], [1.74, 4.0, 10.09], [8.66, 6.45, 11.82], [6.41, 1.93, 5.89], [8.64, 2.95, 5.8], [5.93, 8.41, 0.46], [8.03, 11.49, 12.25], [8.96, 9.07, 4.34], [1.39, 2.83, 12.29], [3.77, 9.5, 1.01], [2.17, 1.25, 5.39], [2.25, 6.11, 5.61], [2.81, 2.92, 6.94], [7.48, 8.97, 8.86], [6.73, 0.56, 2.47], [6.12, 5.59, 5.83], [0.39, 3.41, 7.42], [4.76, 1.28, 9.77], [3.34, 8.12, 8.86], [2.69, 2.01, 9.06], [11.82, 10.79, 7.26], [9.38, 2.9, 12.29], [6.05, 4.25, 0.54], [9.22, 4.5, 10.59], [5.74, 12.21, 4.7], [6.03, 10.25, 6.01], [1.87, 0.48, 0.02], [10.39, 1.38, 6.3], [8.28, 4.07, 3.69], [6.0, 8.56, 4.33], [11.34, 2.07, 2.95], [11.35, 5.21, 9.71], [10.4, 6.62, 5.26], [3.9, 8.45, 3.18], [6.45, 2.08, 8.28], [7.93, 0.39, 9.1], [4.61, 3.77, 2.36], [6.93, 10.84, 10.23], [0.77, 0.54, 7.26], [0.79, 8.75, 0.57], [12.13, 8.37, 7.02], [0.14, 8.78, 4.16], [12.1, 5.4, 1.53], [1.32, 11.82, 10.19], [8.25, 5.08, 6.98], [0.22, 6.09, 11.59], [9.47, 9.77, 0.6], [6.81, 7.48, 10.72], [1.0, 2.77, 3.99], [9.5, 11.8, 7.48], [1.68, 3.96, 2.06], [5.7, 5.43, 10.4], [7.44, 9.72, 1.81], [2.85, 6.35, 3.31], [2.44, 9.57, 4.74], [9.74, 8.7, 9.49], [4.64, 11.17, 9.86], [11.54, 10.43, 1.41], [8.09, 1.27, 11.29], [7.37, 4.24, 9.08], [2.18, 8.25, 6.75], [11.89, 12.17, 12.27], [3.35, 11.87, 1.67], [10.32, 8.07, 11.61], [10.22, 0.44, 4.16], [8.28, 9.93, 6.59], [0.85, 7.3, 2.44], [10.65, 4.35, 3.18], [5.16, 9.58, 8.14], [10.61, 6.92, 8.19], [5.81, 2.0, 11.76], [7.09, 6.35, 1.3], [3.31, 11.85, 4.17], [0.35, 4.61, 5.42], [5.88, 3.73, 4.44], [3.55, 5.66, 9.27], [4.77, 1.43, 1.54], [7.82, 6.41, 3.62], [11.48, 2.08, 0.57], [10.86, 10.48, 3.66], [10.98, 10.74, 9.36]]}}, "density": {"method": "It's an input.", "g_per_cm3": 2.25}, "pressure": {"method": "The static pressure at that density, in r²SCAN+rVV10 by our DFT code.", "known_error": "It was within 1.5 GPa of VASP's in 19 films. It depends on the quench, and isn't a prediction of a deposited film's stress.", "gpa": -4.2}, "thermal_conductivity": {"method": "Calculated by the harmonic theory of Allen and Feldman, in r²SCAN+rVV10 without spin, by our plane-wave PAW DFT code. That relaxed the cell's atoms again at its volume, to 0.003 eV/Å, and found its force constants by perturbation theory, at 500 eV and the k-point (¼, ¼, ¼). They were interpolated to 4×4×4 wavevectors. The long-ranged forces of the Born charges are left out in this cell, where the filled and empty levels at that k-point, which may be a defect's, lie within 0.5 eV, and the levels there are smeared by 0.05 eV. A mode's diffusivity sums its couplings to the others by the heat flux, and we gave that sum's delta function a Gaussian's standard deviation of 1.1 meV, which is four spacings of the lower half of the modes. The modes have Bose–Einstein statistics, and the structure is frozen at every temperature. Anharmonicity, the long free paths of sound waves, any electrons' heat and a film's interfaces are left out.", "known_error": "It failed its check, and can read far too low. For 17 films of silicon nitride, silicon and carbon at room temperature, it gave a median 0.7 of the measured value, and 0.4 to 1.0 for eight in ten. It told them apart no better than one constant does. Hydrogenated silicon came out at a third of the measured value, and a bulk diamond-like carbon at under a tenth. Three carbon films read 0.8 to 1.5 at room temperature, and 0.4 to 0.9 at 100 K.", "cautions": ["Some of these results are doubtful; see the notes after them."], "at_300_k_w_per_m_k": 0.739, "along_x_y_and_z_at_300_k_w_per_m_k": [0.647, 0.814, 0.755], "by_temperature_w_per_m_k": {"100 K": 0.434, "150 K": 0.579, "200 K": 0.661, "250 K": 0.709, "300 K": 0.739, "400 K": 0.771, "500 K": 0.788, "600 K": 0.797}, "notes_on_the_results": {"cautions": ["In this cell, halving or doubling the Gaussian changes the value at 300 K by 11%.", "In this cell, halving or doubling the Gaussian changes the value at 100 K by 18%."]}}, "run_times": ["r²SCAN+rVV10 relaxation, perturbation theory and Allen–Feldman sums in our DFT code (97 atoms): 693 s on 16 vCPUs (AMD EPYC)."]}